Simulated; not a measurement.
{"material": "Fd-3m YPt₂(111) on P6₃/mmc Tm(0001)", "family": "joints between two conductors", "design": {"substrate": "Tm", "film": "YPt2", "fit": 1}, "method": "One abrupt interface between two stoichiometric slabs in vacuum, at 0 K, with the film strained to the substrate. Indices are on the axes of each space group's standard setting. Each crystal was relaxed beforehand in r²SCAN+rVV10 in VASP. The learned potential PET-MAD ranked its faces and endings, and with D3 chose the arrangement, and but for magnetic metals and some other magnets set the film's thinning and inner displacements and each slab's far face, which DFT holds as they are. r²SCAN+rVV10 in our DFT code (PAW, 480 eV, dipole correction) relaxed up to 6 Å on each side of the interface, and the same atoms of each slab alone, for up to three pairs of endings. The values are those of the pair with the highest work of separation less the cost of its two cuts, which is the potential's less what the bare slabs gain in DFT.", "check_against_measurements": {"summary": "The works were compared with published values for 30 pairs. The 6 pairs of solid elements, whose values rest on estimated surface energies, were 0.27 J/m² off (root mean square), but the 24 of a metal on a carbide, nitride or boride, mostly measured as liquid drops and then raised by 28% (the median by which the solid metals' calculated surface energies exceed their liquids' measured surface tensions), were 1.3 J/m² too high on average, and their differences hardly beat predicting none (1.15 against 1.26 J/m²). The work functions of 41 faces, nearly all of elements, were 0.31 eV off, and 0.11 eV too low on average. Works between other compounds, and the distance, are unchecked. About a fifth of the library was added after this comparison: most of its magnets, ordered alloys and semimetals, every crystal of over 24 atoms, and those with Pr, Nd or a noble gas.", "properties": {"work of separation": {"bar": "missed, with an error in a change of 1.18 J/m², against a bar of 0.45 and 1.44 for predicting no change", "least_change_taken_as_resolved": "1.45 J/m²"}, "contact potential": {"bar": "missed, with an error in a change of 0.41 eV, against a bar of 0.30 and 0.82 for predicting no change", "least_change_taken_as_resolved": "0.45 eV"}}}, "known_limit": "Where our DFT code holds a lanthanide's 4f shell in the core, it uses pslibrary's PAW files with an added f projector. That projector was set by agreement with VASP, so a repeat in VASP isn't wholly independent.", "warnings": ["The 4f electrons of Tm are held in the core, as for a trivalent atom, by pslibrary's PAW files with an added f projector that was set by agreement with VASP.", "Nothing tests how far the two crystals would react in time, or whether this interface could be grown. Other faces, endings or oxygen contents can give very different values."], "substrate": {"formula": "Tm", "space_group": "P6_3/mmc", "lattice_lengths_A": [3.548, 3.548, 5.491], "face": "(0001)", "cells_in_the_ending": 1, "outer_planes_before_relaxing": "Tm, Tm at 2.7 Å", "bare_work_function_eV": 3.42}, "film": {"formula": "YPt2", "space_group": "Fd-3m", "lattice_lengths_A": [7.633, 7.633, 7.633], "face": "(111)", "cells_in_the_ending": 1, "outer_planes_before_relaxing": "Pt₃, Y at 1.7 Å, Pt at 2.2 Å, Y at 2.8 Å", "on_the_relaxed_bare_face": "each element's outermost atom lies at a depth of 0.0 Å for Pt and 1.2 Å for Y", "note": "The lattice lengths are the unstrained crystal's, and the bare levels the strained film's.", "bare_work_function_eV": 4.92}, "fit": "3 cells of YPt₂(111) on 7 of Tm(0001), with [1-21] along [5-4-10], in 76.3 Å² and 89 atoms; the film is strained by +0.4% and +0.4% in the plane and −0.1% along its normal", "values": {"work_of_separation_J_per_m2": 4.04, "shortest_distance_across_A": 2.61, "contact_potential_eV": 1.5}, "standard_errors": {}, "definitions": {"work_of_separation_J_per_m2": "The energy to part the interface into two relaxed slabs, with the film still strained.", "shortest_distance_across_A": "The shortest distance between an atom of the substrate and one of the film.", "contact_potential_eV": "The film's work function less the substrate's, on the bare faces that join."}, "search": ["the learned potential PET-MAD, with D3's dispersion, relaxed 48 placings of 3 pairs of endings, and has a work of separation of 3.90 J/m² for this one", "Tm ends, before relaxing and in one cell of its face, in Tm, Tm at 2.7 Å", "YPt₂ ends, before relaxing and in one cell of its face, in Pt₃, Y at 1.7 Å, Pt at 2.2 Å, Y at 2.8 Å", "the potential has no spin, and was given Y in place of Tm"], "other_endings": ["in the same DFT with YPt₂ ending in Y, Pt at 0.6 Å, Y at 1.1 Å, Pt₃ at 2.8 Å, which ranks 1.18 J/m² behind: contact potential +0.36 eV and work of separation 2.87 J/m², with a bare work function of 3.79 eV for YPt₂ and Pt–Tm nearest across (its joined cell's furthest atom, of Tm, moved 0.53 Å)"], "bonding": "shortest distance across 2.61 Å (Pt–Tm, the film's atom first); contacts within 1.17 times their covalent radii and 0.7 Å of both atoms' shortest: Pt–Tm 27.5 per nm² at 2.61–3.25 Å, Y–Tm 1.3 per nm² at 3.43 Å", "structure": {"cell_A": [[-1.774, 9.218, 0.0], [-7.096, -6.145, 0.0], [0.0, 0.0, 38.4]], "symbols": "Tm Tm Tm Tm Tm Tm Tm Tm Tm Tm Tm Tm Tm Tm Tm Tm Tm Tm Tm Tm Tm Tm Tm Tm Tm Tm Tm Tm Tm Tm Tm Tm Tm Tm Tm Y Pt Y Pt Pt Pt Y Pt Y Pt Pt Pt Y Pt Y Pt Pt Pt Y Pt Y Pt Pt Pt Y Pt Y Pt Pt Pt Y Pt Y Pt Pt Pt Y Pt Y Pt Pt Pt Y Pt Y Pt Pt Pt Y Pt Y Pt Pt Pt", "substrate_atoms": 35, "positions_from_the_learned_potential_A": [[-3.55, -2.06, 6.61], [-5.32, -1.03, 9.39], [-3.55, -2.05, 12.29], [-5.36, -1.06, 15.17], [-3.62, -2.09, 17.95], [-5.32, 1.01, 6.61], [-7.1, 2.05, 9.39], [-5.32, 1.02, 12.29], [-7.13, 2.07, 15.13], [-5.24, 1.02, 17.9], [-1.77, 1.01, 6.61], [-3.55, 2.05, 9.39], [-1.77, 1.02, 12.29], [-3.53, 2.03, 15.13], [-1.74, 0.98, 18.23], [-3.55, 4.08, 6.61], [-5.32, 5.12, 9.39], [-3.55, 4.1, 12.29], [-5.29, 5.08, 15.11], [-3.61, 4.07, 18.11], [-7.1, 4.08, 6.61], [-7.1, -4.1, 9.39], [-7.1, 4.1, 12.29], [-7.12, -4.04, 15.22], [-7.11, 4.12, 17.98], [-7.1, -2.06, 6.61], [-1.77, 5.12, 9.39], [-7.1, -2.05, 12.29], [-1.73, 5.12, 15.28], [-7.09, -1.89, 18.67], [-1.77, 7.16, 6.61], [-1.77, -1.03, 9.39], [-1.77, 7.17, 12.29], [-1.76, -1.01, 15.23], [-1.8, 7.19, 18.23], [-7.06, -1.36, 31.79], [-6.45, -4.43, 31.46], [-4.1, -2.38, 30.67], [-0.54, 0.69, 29.18], [-6.76, 4.28, 29.18], [-6.76, -2.9, 29.19], [-4.1, -2.38, 27.44], [-7.06, -1.36, 26.99], [-6.47, -4.43, 26.45], [-2.93, -1.37, 24.78], [-5.59, -1.87, 24.77], [-5.62, 5.28, 24.8], [-6.44, -4.52, 23.15], [-4.09, -2.42, 22.56], [-7.01, -1.4, 22.11], [-5.29, -3.45, 20.3], [-4.33, 6.21, 20.3], [-4.44, -0.87, 20.32], [-1.74, -0.34, 31.79], [-2.9, 5.81, 31.46], [-7.64, 1.71, 30.67], [-4.09, 4.79, 29.18], [-1.44, 5.31, 29.18], [-3.22, 7.34, 29.19], [-7.65, 1.71, 27.44], [-1.73, -0.34, 26.99], [-2.92, 5.81, 26.45], [-6.47, 2.71, 24.92], [-2.05, 8.37, 24.77], [-7.39, 0.17, 24.76], [-3.06, 5.71, 23.23], [-7.48, 1.93, 22.66], [-1.85, -0.39, 21.78], [-1.8, 6.73, 20.91], [-6.31, 1.0, 20.42], [-8.19, 3.11, 20.28], [-5.28, 3.76, 31.79], [-4.68, 0.69, 31.46], [-2.32, 2.74, 30.67], [-5.86, -0.33, 29.18], [-3.21, 0.19, 29.18], [-4.99, 2.22, 29.19], [-2.33, 2.74, 27.44], [-5.28, 3.76, 26.99], [-4.69, 0.69, 26.45], [-1.16, 3.74, 24.76], [-3.83, 3.23, 24.84], [-2.05, 1.18, 24.82], [-4.7, 0.76, 23.14], [-2.48, 2.61, 22.62], [-5.35, 3.7, 21.47], [-3.58, 1.76, 20.2], [-0.8, 2.21, 20.58], [-2.45, 4.27, 20.52]], "relaxed_positions_A": [[-3.55, -2.06, 6.61], [-5.32, -1.03, 9.39], [-3.55, -2.05, 12.29], [-5.35, -1.06, 14.96], [-3.63, -2.2, 17.71], [-5.32, 1.01, 6.61], [-7.1, 2.05, 9.39], [-5.32, 1.02, 12.29], [-7.12, 2.06, 14.99], [-5.18, 0.93, 17.66], [-1.77, 1.01, 6.61], [-3.55, 2.05, 9.39], [-1.77, 1.02, 12.29], [-3.52, 2.02, 14.95], [-1.74, 0.9, 18.04], [-3.55, 4.08, 6.61], [-5.32, 5.12, 9.39], [-3.55, 4.1, 12.29], [-5.3, 5.07, 14.96], [-3.62, 4.01, 17.84], [-7.1, 4.08, 6.61], [-7.1, -4.1, 9.39], [-7.1, 4.1, 12.29], [-7.12, -4.03, 15.09], [-7.16, 4.04, 17.81], [-7.1, -2.06, 6.61], [-1.77, 5.12, 9.39], [-7.1, -2.05, 12.29], [-1.75, 5.14, 15.12], [-7.07, -1.94, 18.41], [-1.77, 7.16, 6.61], [-1.77, -1.03, 9.39], [-1.77, 7.17, 12.29], [-1.75, -1.01, 15.09], [-1.76, 7.12, 18.09], [-7.05, -1.32, 31.51], [-6.45, -4.39, 31.18], [-4.09, -2.34, 30.39], [-0.54, 0.74, 28.9], [-6.75, 4.33, 28.9], [-6.76, -2.85, 28.91], [-4.1, -2.34, 27.16], [-7.05, -1.31, 26.71], [-6.46, -4.39, 26.16], [-2.94, -1.32, 24.5], [-5.59, -1.84, 24.49], [-5.62, 5.31, 24.5], [-6.42, -4.49, 22.87], [-4.13, -2.36, 22.27], [-7.02, -1.36, 21.79], [-5.28, -3.44, 19.97], [-4.34, 6.25, 20.05], [-4.45, -0.84, 19.93], [-1.73, -0.29, 31.51], [-2.9, 5.85, 31.18], [-7.64, 1.76, 30.39], [-4.08, 4.83, 28.9], [-1.43, 5.35, 28.9], [-3.21, 7.39, 28.91], [-7.64, 1.76, 27.16], [-1.73, -0.29, 26.71], [-2.91, 5.86, 26.16], [-6.49, 2.77, 24.67], [-2.06, 8.36, 24.46], [-7.37, 0.2, 24.47], [-3.1, 5.73, 22.97], [-7.39, 1.95, 22.38], [-1.89, -0.35, 21.53], [-1.83, 6.78, 20.72], [-6.36, 1.04, 20.03], [-8.21, 3.14, 20.08], [-5.28, 3.8, 31.51], [-4.67, 0.73, 31.18], [-2.31, 2.78, 30.39], [-5.86, -0.29, 28.9], [-3.21, 0.23, 28.9], [-4.98, 2.27, 28.91], [-2.32, 2.78, 27.16], [-5.28, 3.81, 26.71], [-4.69, 0.73, 26.16], [-1.16, 3.78, 24.45], [-3.83, 3.24, 24.56], [-2.01, 1.22, 24.48], [-4.72, 0.81, 22.85], [-2.52, 2.7, 22.3], [-5.33, 3.72, 21.15], [-3.59, 1.81, 19.86], [-0.83, 2.24, 20.25], [-2.42, 4.33, 20.15]], "largest_force_eV_per_A": 0.062}, "run_times": ["structure search with the learned potential PET-MAD and D3 (89 atoms): 204 s on 16 vCPUs (AMD EPYC).", "r²SCAN+rVV10 relaxation of a slab in our DFT code, 5 runs (35 to 89 atoms): 36 to 462 s each on 16 vCPUs (AMD EPYC, Intel Xeon).", "r²SCAN+rVV10 single point of a slab in our DFT code, 5 runs (35 to 89 atoms): 41 to 271 s each on 16 vCPUs (AMD EPYC, Intel Xeon)."]}